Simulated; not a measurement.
{"material": "amorphous SiO₂/largely crystalline HfO₂ with an oxide layer of 75% Ta and 25% Be", "family": "dipole layers between amorphous silica and largely crystalline hafnia", "design": {"dopant": "Ta", "codopant": "Be", "share": 25}, "added_cations_1e14_per_cm2": {"Be": 1.81, "Ta": 5.44}, "method": "Learned potentials made this structure. NEP89 quenched the two films, and PET-MAD relaxed them, and then, with every mass set to 25 u, melted the middle of the stack at 5000 K, held it at 3200 K for 4.5 ps, cooled it to 1400 K in 9 ps and then to 100 K, and relaxed it. r²SCAN at 500 eV (PAW, Γ point, dipole correction) then relaxed it for up to 12 steps, towards 0.12 eV/Å. Atoms tagged 0 stayed where the potentials put them, and those tagged 2 moved as one body. The undoped stacks' and crystalline oxides' values were calculated beforehand in the DFT code, with the same PAW files. A threshold shift is the vacuum step of a blank, which is the same stack with a layer of HfO₂, less this stack's.", "check_against_measurements": "This method missed its check: for six elements, differences between mean shifts were 0.32 V off, where 0.25 was allowed and predicting no change gives 0.44. That supports a large change's direction, and not its size. The other quantities are unchecked. No measured shift was compared for Be.", "limits": "There is no silicon channel, gate metal or fixed charge, and the layer was put at the interface by hand. The potentials have no explicit long-range electrostatics. PET-MAD's energies favour large dipoles more than r²SCAN's do, so it probably exaggerates differences between layers. The slab's free faces can set its gap. The melt's height is fixed by an assumed volume for each oxide, which the added thickness mostly repeats.", "note": "This is one small glass. Its step scatters from glass to glass by 0.6 to 1.2 V, depending on the layer, so only the mean of many is a prediction. A state's shares are as the DFT code divides it among the atoms, and another division would give other shares.", "zero_of_the_shifts": "The blank only adds HfO₂ to HfO₂, which should shift nothing, yet its vacuum step lies 0.26 ± 0.05 V from that of the stack with no layer, for an unknown cause. So the zero of these shifts is unsure by about that much, and those from the blank were mostly more negative than the measured ones. This layer's mean shift is negative from the blank and positive from the stack with no layer, so the calculation doesn't show which way it moves a threshold.", "threshold_shift_of_all_cells_V": {"mean": -0.051, "standard_error": 0.069, "cells": 128, "mean_from_the_stack_with_no_layer": 0.214}, "r2SCAN": {"vacuum_step_hafnia_less_silica_eV": -3.591, "slab_gap_eV": 2.561, "highest_filled_state_shares": {"O": 0.94, "Si": 0.04, "Hf": 0.0, "Ta": 0.0, "Be": 0.01}, "lowest_empty_state_shares": {"O": 0.4, "Si": 0.0, "Hf": 0.6, "Ta": 0.0, "Be": 0.0}, "threshold_shift_V": 1.901, "largest_force_left_eV_per_angstrom": 0.076, "dopants": {"Be": {"effective_coordination_number": 2.98, "oxygen_bond_angstrom": 1.531, "share_of_its_oxygens_on_Si": 0.5, "share_of_its_oxygens_on_Hf": 0.67}, "Ta": {"effective_coordination_number": 4.67, "oxygen_bond_angstrom": 1.917, "share_of_its_oxygens_on_Si": 0.17, "share_of_its_oxygens_on_Hf": 0.61}}, "Si_O_Si_bridges": 42, "oxygens_on_one_Si": 13, "O_O_bonds": 0}, "structure_from_the_learned_potentials": {"cell_angstrom": [10.5, 10.5, 29.0], "elements": "O O O O O O O O O Si O O Si Si O Si Si Si O O O O O O O Si O O O O O Si O O O O O O O O O O Si Si Si O Si O O O Si O O O Si Si O O Si Si Si O Si O Si Si O O Si O Si Si O Hf O O O O O O O Hf Hf O O O Hf Hf O Hf O O O Hf Hf O Hf O O O Hf O O O O O O Hf O O O O Hf O O Hf O Hf Hf O O O O Hf O Hf O O O O O Hf O Hf Hf O Hf Hf O Hf O Hf O O O Ta O O O Ta Ta Ta O O O O Ta Be Ta O Be O O O O O O O O", "tags": "1001000100101011101011011101100011011110001100100000001011101111101100002221211212211121211222111111121212112122211111221221121112222212212221221111111111111111111111111", "positions_angstrom": [[2.378, 2.419, 10.173], [7.977, 2.748, 6.78], [0.426, 9.484, 7.362], [1.434, 1.23, 13.606], [2.584, 2.646, 5.653], [4.185, 0.449, 6.114], [9.515, 9.741, 5.176], [1.462, 5.801, 9.657], [2.039, 4.202, 7.679], [7.746, 1.691, 7.976], [0.527, 9.467, 11.911], [6.371, 1.012, 7.519], [2.688, 1.02, 9.358], [0.568, 9.525, 5.736], [3.815, 0.757, 14.516], [5.293, 5.12, 9.658], [1.583, 6.092, 11.232], [9.56, 9.828, 8.15], [6.5, 10.347, 10.337], [1.297, 8.131, 5.239], [8.577, 6.093, 10.067], [4.273, 0.756, 9.495], [8.597, 4.931, 5.539], [8.794, 8.152, 11.746], [7.602, 2.063, 9.589], [3.253, 3.39, 11.191], [0.085, 3.268, 6.151], [8.077, 5.871, 12.676], [5.627, 6.307, 10.649], [8.351, 9.051, 7.395], [9.152, 0.88, 7.98], [5.559, 10.349, 6.772], [5.042, 7.777, 12.842], [0.072, 6.121, 11.837], [2.138, 6.81, 7.414], [1.991, 10.163, 9.959], [9.729, 9.259, 9.618], [4.996, 0.533, 17.039], [2.451, 4.756, 11.724], [9.245, 4.48, 8.123], [2.243, 1.184, 7.805], [7.773, 6.522, 7.49], [9.015, 6.554, 11.551], [2.048, 9.252, 11.331], [9.147, 3.828, 6.614], [1.614, 5.299, 5.356], [7.788, 5.624, 14.235], [8.038, 7.598, 5.153], [1.598, 0.23, 5.403], [6.657, 4.666, 8.75], [1.607, 3.85, 6.161], [4.051, 5.562, 8.672], [10.165, 6.702, 6.519], [6.602, 9.758, 5.632], [7.428, 1.064, 10.876], [1.216, 6.734, 6.079], [8.804, 0.36, 11.413], [9.65, 7.358, 18.018], [5.115, 9.853, 9.575], [2.69, 1.112, 6.236], [5.934, 5.728, 18.878], [2.226, 7.606, 11.373], [9.583, 9.459, 11.209], [3.028, 10.099, 12.334], [2.977, 0.994, 13.13], [8.066, 5.465, 8.67], [4.652, 3.826, 10.492], [7.021, 1.891, 12.277], [8.619, 6.443, 6.117], [5.19, 9.317, 8.004], [2.451, 5.576, 8.427], [8.099, 9.102, 5.783], [5.585, 3.94, 22.03], [4.116, 7.44, 23.417], [2.82, 2.193, 23.792], [3.581, 6.213, 16.614], [5.262, 9.19, 23.842], [6.895, 5.722, 20.247], [4.989, 7.177, 19.153], [8.115, 3.941, 21.84], [7.891, 0.294, 14.518], [6.702, 5.69, 22.32], [1.451, 2.193, 22.317], [0.752, 8.871, 16.254], [9.499, 5.76, 20.039], [1.812, 7.507, 18.216], [1.452, 9.192, 22.315], [0.456, 5.694, 18.434], [0.013, 2.19, 23.844], [3.073, 0.438, 19.751], [4.226, 2.064, 19.208], [2.821, 9.195, 23.79], [2.819, 5.696, 23.791], [4.115, 0.44, 23.42], [8.3, 3.981, 19.723], [6.772, 4.264, 18.253], [4.695, 7.333, 14.582], [4.481, 5.175, 14.332], [4.567, 4.835, 19.144], [10.16, 0.513, 18.369], [5.853, 2.424, 17.905], [2.865, 7.442, 21.832], [1.673, 9.182, 20.17], [5.26, 5.689, 23.842], [1.764, 2.089, 20.104], [8.07, 5.693, 23.796], [9.67, 4.137, 18.178], [7.908, 7.487, 16.358], [0.335, 3.942, 22.03], [6.967, 2.279, 20.102], [0.336, 7.442, 22.029], [0.014, 9.192, 23.842], [9.366, 7.441, 23.422], [8.955, 6.251, 15.199], [2.35, 10.324, 18.008], [3.029, 3.785, 19.701], [0.874, 5.889, 16.457], [0.377, 9.162, 18.247], [4.114, 3.939, 23.42], [8.116, 0.442, 21.838], [9.501, 2.314, 19.848], [8.072, 2.194, 23.797], [8.117, 7.44, 21.838], [0.292, 2.422, 18.16], [1.92, 5.707, 20.109], [6.703, 2.192, 22.322], [4.249, 9.32, 19.927], [9.995, 2.369, 16.345], [1.867, 1.522, 16.262], [2.865, 0.442, 21.834], [5.587, 0.442, 22.03], [9.368, 0.44, 23.421], [0.337, 0.442, 22.026], [1.451, 5.693, 22.316], [3.036, 7.571, 19.772], [5.262, 2.191, 23.847], [6.703, 9.191, 22.32], [8.462, 0.56, 19.678], [5.589, 7.441, 22.029], [9.365, 3.941, 23.424], [8.071, 9.194, 23.795], [8.386, 7.44, 19.715], [2.863, 3.942, 21.836], [0.013, 5.692, 23.845], [4.457, 8.711, 10.438], [3.481, 4.578, 15.684], [7.291, 0.843, 18.041], [9.411, 9.171, 19.825], [6.893, 9.021, 20.111], [7.07, 10.482, 16.187], [3.338, 0.171, 16.268], [0.706, 2.394, 14.904], [6.768, 1.989, 15.848], [6.592, 6.493, 14.985], [3.503, 8.834, 15.931], [6.24, 8.801, 15.795], [1.901, 7.385, 16.023], [5.533, 8.57, 19.633], [7.729, 2.201, 14.028], [1.762, 3.939, 18.17], [5.049, 7.569, 11.293], [2.551, 7.078, 14.339], [8.497, 9.386, 16.81], [7.083, 6.761, 18.049], [4.466, 3.349, 16.67], [3.53, 2.366, 12.455], [9.55, 2.478, 13.814], [1.843, 3.874, 14.882], [7.422, 4.053, 14.348]]}, "structure_after_r2SCAN": {"cell_angstrom": [10.5, 10.5, 29.0], "elements": "O O O O O O O O O Si O O Si Si O Si Si Si O O O O O O O Si O O O O O Si O O O O O O O O O O Si Si Si O Si O O O Si O O O Si Si O O Si Si Si O Si O Si Si O O Si O Si Si O Hf O O O O O O O Hf Hf O O O Hf Hf O Hf O O O Hf Hf O Hf O O O Hf O O O O O O Hf O O O O Hf O O Hf O Hf Hf O O O O Hf O Hf O O O O O Hf O Hf Hf O Hf Hf O Hf O Hf O O O Ta O O O Ta Ta Ta O O O O Ta Be Ta O Be O O O O O O O O", "tags": "1001000100101011101011011101100011011110001100100000001011101111101100002221211212211121211222111111121212112122211111221221121112222212212221221111111111111111111111111", "positions_angstrom": [[2.336, 2.357, 10.18], [7.977, 2.748, 6.78], [0.426, 9.484, 7.362], [1.403, 1.163, 13.43], [2.584, 2.646, 5.653], [4.185, 0.449, 6.114], [9.515, 9.741, 5.176], [1.444, 5.767, 9.649], [2.039, 4.202, 7.679], [7.746, 1.691, 7.976], [0.514, 9.415, 11.888], [6.371, 1.012, 7.519], [2.664, 0.973, 9.346], [0.568, 9.525, 5.736], [3.759, 0.677, 14.418], [5.286, 5.078, 9.639], [1.586, 6.039, 11.219], [9.56, 9.828, 8.15], [6.49, 10.278, 10.308], [1.297, 8.131, 5.239], [8.596, 6.094, 10.054], [4.242, 0.705, 9.542], [8.597, 4.931, 5.539], [8.798, 8.086, 11.788], [7.599, 2.032, 9.598], [3.248, 3.341, 11.139], [0.085, 3.268, 6.151], [8.097, 5.726, 12.614], [5.613, 6.22, 10.687], [8.351, 9.051, 7.395], [9.152, 0.88, 7.98], [5.559, 10.349, 6.772], [4.998, 7.734, 12.793], [0.084, 6.062, 11.847], [2.138, 6.81, 7.414], [1.945, 10.106, 9.9], [9.686, 9.226, 9.618], [4.85, 0.372, 16.914], [2.458, 4.701, 11.692], [9.245, 4.48, 8.123], [2.243, 1.184, 7.805], [7.773, 6.522, 7.49], [9.035, 6.495, 11.54], [2.017, 9.194, 11.262], [9.147, 3.828, 6.614], [1.614, 5.299, 5.356], [7.751, 5.458, 14.145], [8.038, 7.598, 5.153], [1.598, 0.23, 5.403], [6.657, 4.666, 8.75], [1.607, 3.85, 6.161], [4.051, 5.562, 8.672], [10.165, 6.702, 6.519], [6.602, 9.758, 5.632], [7.405, 0.993, 10.836], [1.216, 6.734, 6.079], [8.755, 0.292, 11.442], [9.553, 7.213, 17.842], [5.094, 9.808, 9.564], [2.69, 1.112, 6.236], [5.829, 5.608, 18.705], [2.218, 7.558, 11.346], [9.555, 9.401, 11.207], [3.028, 10.042, 12.238], [2.968, 0.942, 13.009], [8.066, 5.465, 8.67], [4.636, 3.758, 10.423], [6.906, 1.808, 12.218], [8.619, 6.443, 6.117], [5.19, 9.317, 8.004], [2.451, 5.576, 8.427], [8.099, 9.102, 5.783], [5.51, 3.811, 21.849], [4.041, 7.312, 23.236], [2.745, 2.065, 23.611], [3.51, 6.102, 16.46], [5.187, 9.061, 23.662], [6.792, 5.6, 20.072], [4.91, 7.076, 18.961], [8.04, 3.813, 21.659], [7.795, 0.162, 14.426], [6.627, 5.561, 22.139], [1.376, 2.064, 22.136], [0.625, 8.726, 16.059], [9.396, 5.626, 19.87], [1.722, 7.396, 18.031], [1.378, 9.063, 22.134], [0.353, 5.554, 18.261], [-0.062, 2.061, 23.663], [2.975, 0.32, 19.565], [4.115, 1.954, 19.03], [2.746, 9.066, 23.608], [2.744, 5.567, 23.61], [4.04, 0.311, 23.239], [8.203, 3.842, 19.536], [6.633, 4.125, 18.096], [4.656, 7.212, 14.492], [4.443, 5.04, 14.198], [4.444, 4.755, 19.015], [10.047, 0.385, 18.179], [5.726, 2.298, 17.67], [2.791, 7.313, 21.651], [1.592, 9.044, 20.005], [5.185, 5.561, 23.661], [1.672, 1.96, 19.952], [7.995, 5.564, 23.615], [9.56, 4.015, 17.992], [7.841, 7.348, 16.211], [0.26, 3.814, 21.849], [6.897, 2.144, 19.968], [0.262, 7.314, 21.848], [-0.061, 9.063, 23.662], [9.291, 7.313, 23.241], [8.898, 6.052, 15.15], [2.205, 10.204, 17.849], [2.927, 3.653, 19.516], [0.816, 5.739, 16.298], [0.261, 9.038, 18.046], [4.039, 3.81, 23.239], [8.041, 0.313, 21.657], [9.409, 2.19, 19.651], [7.997, 2.065, 23.616], [8.042, 7.312, 21.657], [0.185, 2.287, 17.93], [1.807, 5.592, 19.934], [6.628, 2.063, 22.141], [4.159, 9.212, 19.73], [9.863, 2.26, 16.144], [1.726, 1.403, 16.108], [2.79, 0.313, 21.653], [5.512, 0.313, 21.849], [9.293, 0.312, 23.24], [0.262, 0.313, 21.845], [1.376, 5.564, 22.135], [2.946, 7.446, 19.58], [5.187, 2.062, 23.666], [6.628, 9.062, 22.139], [8.371, 0.432, 19.496], [5.514, 7.312, 21.848], [9.29, 3.812, 23.243], [7.996, 9.065, 23.614], [8.293, 7.308, 19.538], [2.788, 3.813, 21.655], [-0.062, 5.563, 23.664], [4.45, 8.639, 10.397], [3.363, 4.481, 15.498], [7.158, 0.7, 17.907], [9.32, 9.035, 19.642], [6.8, 8.886, 19.939], [6.948, 10.327, 16.068], [3.203, 0.044, 16.112], [0.609, 2.292, 14.698], [6.629, 1.843, 15.75], [6.557, 6.378, 14.833], [3.373, 8.707, 15.753], [6.118, 8.649, 15.686], [1.806, 7.251, 15.842], [5.438, 8.47, 19.428], [7.656, 2.07, 13.924], [1.657, 3.802, 18.0], [5.025, 7.506, 11.241], [2.478, 6.857, 14.19], [8.392, 9.253, 16.706], [7.0, 6.609, 17.877], [4.315, 3.235, 16.511], [3.558, 2.323, 12.409], [9.464, 2.352, 13.609], [1.733, 3.766, 14.678], [7.347, 3.908, 14.303]]}, "run_times": ["melt and quench of 2 cells with the learned potential PET-MAD, 64 runs (169 atoms): 2,091 to 5,476 s each on 4 vCPUs (AMD EPYC, Intel Xeon).", "r²SCAN relaxation, 128 runs (169 atoms): 141 to 1,250 s each on 16 vCPUs (AMD EPYC, Intel Xeon).", "HSE06 single point, 4 runs (169 atoms): 439 to 1,078 s each on 16 vCPUs (AMD EPYC, Intel Xeon)."]}